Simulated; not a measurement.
{"formula": "ZrPtSi", "space_group": "Pnma", "property": "electric field gradients and quadrupole couplings", "method": {"name": "r²SCAN", "program": "dft", "known_error": "In our tests on 74 crystals, 83 quadrupole couplings of various elements lay typically 10% from the measured ones, and within 25% four times in five, though small ones can be far off."}, "notes": ["The gradients are for atoms at rest. Vzz is the tensor's principal value of largest size. A coupling is the size of eQVzz/h, for the isotope's tabulated quadrupole moment Q (Stone, IAEA, INDC(NDS)-0833, 2021).", "Spin–orbit coupling is left out, which can move the gradients at and beside Pt. In our tests it moved some heavy elements' by next to nothing, and Bi's in Bi₂Se₃ by over half."], "caution": "Some of these results are doubtful; see the notes after them.", "values": {"sites": {"Zr": {"Vzz_1e21_V_per_m2": -4.05, "asymmetry": 0.06, "Vzz_axis": "towards a neighbouring Pt", "isotope": "91Zr", "quadrupole_coupling_size_MHz": 17.2, "highest_NQR_line_MHz": 5.17}, "Pt": {"Vzz_1e21_V_per_m2": null}, "Si": {"Vzz_1e21_V_per_m2": 1.92, "asymmetry": 0.02}}}, "structure": {"cell": {"a": 6.629, "b": 3.912, "c": 7.566}, "sites": [["Zr", "4c", 0.024, 0.25, 0.178], ["Pt", "4c", 0.1453, 0.25, 0.5647], ["Si", "4c", 0.2641, 0.25, 0.8785]], "relaxed_in": "r²SCAN", "starting_structure": "a measured one from the Crystallography Open Database"}, "ground_state": {"method": "r²SCAN", "program": "dft", "energy_above_hull_meV_per_atom": 0, "magnetic_order": "none"}, "notes_on_the_results": {"notes": ["In 10²¹ V/m², Vzz comes out as −8.64 (asymmetry 0.37) at Pt. That isn't given as a value, since it's what is left of large parts that cancel, on which our codes have disagreed.", "At Si, a coarser mesh of k-points may change the gradient by up to a quarter, or by 0.04 × 10²¹ V/m² where it is small."]}, "run_times": {"this_property": ["r²SCAN single point with electric field gradients (12 atoms, 924 k-points): 11 s on 16 vCPUs (AMD EPYC).", "r²SCAN single point with electric field gradients (12 atoms, 450 k-points): 13 s on 4 vCPUs (AMD EPYC).", "Together these used 3.8 vCPU-minutes."]}}